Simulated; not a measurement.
{"material": "amorphous Si₆₂N₃₈ at 2.332 g/cm³", "family": "covalent amorphous films", "design": {"base": "Si", "second": "N", "second_percent": 38, "third": null, "third_percent": 0, "fourth": null, "fourth_percent": 0, "packing": 86}, "nominal_atomic_percent": {"N": 38.0, "Si": 62.0}, "method": "One cell of this glass, which learned potentials quenched from the melt and DFT then relaxed. One cell's values scatter about the glass's. Springs hindered gas molecules from forming while it was hot, and where there is Si they also hinder any O from bonding to C or H. The density is an input. So fast a quench leaves far more dangling bonds than a real film has, and the composition may really crystallise or unmix. VASP then calculated the cells in r²SCAN+rVV10 at one k-point, without spin. A cell counts as relaxed if no force is over 0.15 eV/Å. A learned potential proposes how the ions follow a strain or a field, and directions in which it slides are pinned. That can leave one cell's modulus a fifth too high. The moduli are Voigt's averages, an upper bound. Neighbours are counted within 0.4 Å of the sum of their covalent radii but not across four-membered rings, and their means are over the atoms other than hydrogen. The mean bond length averages each kind of bond's median, and leaves out bonds to hydrogen. The formation energy is from the elements' crystals and molecules, whose runs had their own cutoff and k-meshes, with no correction. The electrons' responses are plain r²SCAN's. The spectrum is of independent electrons on a finer mesh, with the empty bands raised by HSE06's shift. The index is at 633 nm, from ε∞ in a finite field, with that spectrum's dispersion. A defect's absorption can pull a cell's index below √ε∞.", "check_against_measurements": {"summary": "Against measurements on deposited films, at their measured densities, this method's mean error, and its root-mean-square error in a change, were: Young's modulus 15% high and 31% (9 cases, and 4 with no value); index 31% high and 76% (10 cases, and 7 with no value); dielectric constant κ 4% low and 23% (13 cases, and 1 with no value). Over amorphous materials of all sorts, they were 1% high and 2% for 50 bond lengths, and 1% high and 13% for 53 coordination numbers. The index did no better than predicting no change. No formation energy or thermal conductivity was compared.", "properties": {"Young's modulus": {"bar": "missed, with an error in a change of 31%, against a bar of 22% and 143% for predicting no change", "least_change_taken_as_resolved": "37%"}, "dielectric constant κ": {"bar": "missed, with an error in a change of 23%, against a bar of 15% and 40% for predicting no change", "least_change_taken_as_resolved": "27%"}, "mean bond length": {"bar": "missed, with an error in a change of 2.7% among films, against a bar of 2% and 22% for predicting no change", "least_change_taken_as_resolved": "4%"}, "mean coordination number": {"bar": "missed, with an error in a change of 13% (15% among films), against a bar of 10% and 69% for predicting no change", "least_change_taken_as_resolved": "17%"}}, "failed": {"refractive index": "an error in a change of 76%, against a bar of 3.5% and 18% for predicting no change"}}, "atoms_in_the_cell": {"N": 38, "Si": 62}, "density_g_per_cm3": 2.332, "youngs_modulus_gpa": 150.094, "mean_coordination": 3.52, "mean_bond_length_angstrom": 1.986, "formation_energy_ev_per_atom": -0.539, "pressure_gpa": -6.165, "static_dielectric_constant": 11.926, "refractive_index": 2.889, "bulk_modulus_gpa": 84.506, "shear_modulus_gpa": 62.333, "electronic_dielectric_constant": 8.065, "hse06_gap_between_levels_at_gamma_ev": 0.795, "failures": [], "structure_from_the_learned_potential": {"cubic_cell_side_angstrom": 11.742, "positions_angstrom": {"N": [[5.339, 2.987, 9.193], [10.314, 2.029, 8.489], [6.83, 9.229, 0.58], [6.065, 6.558, 0.335], [5.924, 10.992, 6.045], [3.196, 0.142, 6.192], [5.582, 1.87, 6.69], [7.659, 7.41, 2.485], [2.367, 5.496, 6.451], [4.447, 6.844, 5.019], [11.39, 4.493, 7.018], [10.487, 10.934, 8.238], [1.033, 0.836, 7.921], [10.384, 6.794, 2.695], [7.79, 3.311, 7.776], [2.997, 2.779, 7.299], [8.254, 6.134, 7.709], [5.314, 0.161, 8.891], [0.959, 3.38, 9.191], [9.473, 8.834, 0.924], [3.696, 9.607, 4.485], [9.025, 7.645, 5.141], [7.186, 4.918, 10.055], [6.981, 6.108, 5.214], [7.933, 0.313, 7.888], [2.911, 1.44, 9.858], [8.377, 9.085, 7.657], [5.844, 7.571, 7.42], [9.643, 5.193, 5.089], [5.071, 4.743, 7.014], [4.829, 8.198, 2.346], [0.175, 6.703, 5.105], [0.216, 0.412, 10.442], [8.905, 6.157, 0.161], [9.903, 4.546, 9.481], [7.349, 7.713, 9.921], [8.615, 10.146, 10.227], [6.42, 8.785, 4.507]], "Si": [[6.25, 7.848, 1.463], [5.573, 6.287, 6.235], [0.162, 0.983, 4.805], [11.614, 2.405, 1.995], [9.666, 1.764, 5.287], [7.436, 7.657, 8.194], [11.106, 3.635, 8.543], [7.09, 9.33, 10.59], [5.175, 10.275, 9.572], [3.333, 8.688, 1.443], [1.996, 2.111, 8.54], [3.099, 5.725, 4.839], [4.673, 1.496, 9.882], [9.166, 7.217, 1.547], [7.469, 7.473, 4.209], [2.349, 4.243, 0.374], [0.664, 5.932, 6.663], [5.781, 3.949, 10.558], [4.587, 5.867, 11.453], [4.579, 8.841, 7.771], [7.415, 6.341, 10.995], [2.575, 6.628, 0.659], [8.181, 9.861, 1.496], [10.052, 9.412, 11.107], [3.153, 9.983, 10.881], [8.845, 1.816, 7.516], [4.199, 10.443, 5.967], [3.573, 2.696, 1.738], [0.766, 3.123, 4.068], [11.323, 0.61, 8.802], [8.118, 11.655, 2.906], [5.51, 2.112, 0.354], [10.361, 6.608, 4.403], [1.961, 0.389, 10.927], [2.167, 4.606, 9.697], [9.087, 9.276, 6.033], [0.27, 6.375, 1.965], [10.72, 3.837, 5.492], [10.285, 5.543, 10.894], [8.791, 10.592, 8.534], [11.123, 11.361, 0.015], [0.406, 7.96, 8.009], [7.166, 10.33, 4.971], [10.382, 0.329, 2.112], [8.32, 4.67, 8.762], [3.333, 4.5, 7.536], [11.313, 9.942, 6.957], [2.554, 8.51, 8.995], [1.423, 7.032, 3.872], [4.792, 8.328, 4.097], [11.735, 4.419, 0.722], [3.863, 1.827, 6.113], [11.201, 7.568, 10.116], [0.847, 11.322, 2.982], [1.39, 11.729, 6.458], [3.209, 3.332, 4.094], [2.214, 9.361, 3.458], [1.69, 6.822, 10.29], [8.482, 6.005, 6.016], [6.216, 0.371, 7.385], [1.83, 1.124, 1.441], [5.987, 3.291, 7.598]]}}, "structure_relaxed_by_dft": {"cubic_cell_side_angstrom": 11.742, "positions_angstrom": {"N": [[5.357, 2.997, 9.177], [10.324, 2.015, 8.486], [6.812, 9.214, 0.592], [6.074, 6.54, 0.334], [5.927, 10.992, 6.035], [3.195, 0.121, 6.204], [5.58, 1.864, 6.685], [7.649, 7.444, 2.488], [2.358, 5.478, 6.45], [4.434, 6.816, 5.022], [11.389, 4.476, 7.013], [10.484, 10.93, 8.25], [1.039, 0.822, 7.93], [10.356, 6.819, 2.715], [7.804, 3.316, 7.758], [3.0, 2.765, 7.285], [8.249, 6.142, 7.72], [5.31, 0.166, 8.887], [0.965, 3.375, 9.18], [9.43, 8.864, 0.933], [3.693, 9.595, 4.5], [9.021, 7.649, 5.154], [7.201, 4.92, 10.055], [6.981, 6.098, 5.231], [7.937, 0.312, 7.882], [2.92, 1.448, 9.85], [8.354, 9.092, 7.675], [5.835, 7.563, 7.427], [9.648, 5.187, 5.106], [5.069, 4.74, 7.024], [4.818, 8.184, 2.359], [0.176, 6.679, 5.105], [0.236, 0.397, 10.465], [8.917, 6.175, 0.163], [9.909, 4.54, 9.481], [7.341, 7.723, 9.932], [8.621, 10.145, 10.248], [6.403, 8.758, 4.54]], "Si": [[6.228, 7.829, 1.462], [5.566, 6.274, 6.24], [0.189, 1.006, 4.8], [11.643, 2.403, 1.967], [9.673, 1.744, 5.244], [7.429, 7.663, 8.206], [11.109, 3.627, 8.548], [7.088, 9.34, 10.609], [5.176, 10.28, 9.551], [3.327, 8.679, 1.452], [2.006, 2.103, 8.533], [3.086, 5.695, 4.826], [4.696, 1.521, 9.903], [9.17, 7.237, 1.55], [7.458, 7.459, 4.223], [2.309, 4.28, 0.387], [0.659, 5.93, 6.665], [5.786, 3.949, 10.564], [4.613, 5.893, 11.361], [4.587, 8.827, 7.765], [7.431, 6.343, 10.998], [2.622, 6.653, 0.588], [8.12, 9.802, 1.608], [10.059, 9.413, 11.13], [3.137, 9.98, 10.843], [8.862, 1.81, 7.492], [4.213, 10.434, 5.972], [3.608, 2.733, 1.689], [0.782, 3.135, 4.036], [11.329, 0.599, 8.823], [8.02, 11.662, 2.95], [5.59, 2.129, 0.363], [10.354, 6.608, 4.41], [1.987, 0.408, 10.927], [2.15, 4.605, 9.712], [9.051, 9.293, 6.042], [0.233, 6.464, 1.899], [10.73, 3.831, 5.475], [10.302, 5.529, 10.912], [8.784, 10.596, 8.554], [11.126, 11.362, 0.045], [0.382, 7.959, 8.003], [7.16, 10.326, 4.936], [10.37, 0.352, 2.137], [8.324, 4.673, 8.76], [3.333, 4.484, 7.54], [11.283, 9.939, 6.96], [2.544, 8.538, 8.92], [1.403, 6.998, 3.844], [4.782, 8.304, 4.111], [11.705, 4.434, 0.769], [3.869, 1.819, 6.099], [11.225, 7.555, 10.152], [0.886, 11.34, 2.943], [1.386, 11.736, 6.457], [3.219, 3.328, 4.068], [2.198, 9.333, 3.485], [1.72, 6.85, 10.253], [8.484, 5.999, 6.03], [6.218, 0.371, 7.382], [1.869, 1.148, 1.447], [5.996, 3.289, 7.589]]}}, "run_times": ["melt and quenches on learned NEPs in LAMMPS, and an anneal on PET-MAD-S 1.6, 6 runs (100 atoms): 2,491 to 5,508 s each on 4 vCPUs (AMD EPYC, Intel Xeon).", "r²SCAN+rVV10 relaxation in VASP, 6 runs (100 atoms): 340 to 1,536 s each on 16 vCPUs (AMD EPYC, Intel Xeon).", "r²SCAN response to a field in VASP, with no result: 67 s on 16 vCPUs (Intel Xeon).", "r²SCAN+rVV10 elastic constants in VASP, 6 runs (100 atoms): 961 to 1,424 s each on 16 vCPUs (AMD EPYC, Intel Xeon).", "HSE06 levels in VASP, 4 runs (100 atoms): 119 to 876 s each on 16 vCPUs (AMD EPYC).", "r²SCAN optical spectrum in VASP, 4 runs (100 atoms): 536 to 922 s each on 16 vCPUs (AMD EPYC).", "r²SCAN response to a field in VASP, 3 runs (100 atoms): 2,057 to 2,696 s each on 16 vCPUs (AMD EPYC).", "r²SCAN response to a field in VASP (again, by damped steps, as the Born charges had missed their sum rule), 3 runs (100 atoms): 2,329 to 8,436 s each on 16 vCPUs (AMD EPYC, Intel Xeon).", "r²SCAN+rVV10 force constants in VASP, 3 runs (100 atoms): 801 to 1,163 s each on 16 vCPUs (AMD EPYC)."]}